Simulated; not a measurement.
{"formula": "Fe4Co", "space_group": "I4/m", "property": "magnetic moments under pressure", "method": {"name": "r²SCAN, from cells of slightly less and more volume with the shape and atoms relaxed, at 0 K", "program": "dft", "known_error": "In our tests of r²SCAN on three strongly magnetic metals, the net moment's fall with pressure was within 12% of the measured one in two of them, but three times too small in YFe₂, and in 29 crystals whose d ln m/d ln V was 1 or more, another meta-GGA found no magnetic order in half, and typically differed by a factor of two in the rest."}, "notes": ["The remaining notes are on the crystal's structure and ground state.", "r²SCAN can give a metal moments that are too large, or that the real one lacks, and can choose the wrong order."], "values": {"log_moment_slope_with_log_volume": 0.53, "hydrostatic_bulk_modulus_GPa": 183}, "structure": {"cell": {"a": 6.385, "c": 2.831}, "sites": [["Fe", "8h", 0.2039, 0.4029, 0], ["Co", "2a", 0, 0, 0]], "relaxed_in": "r²SCAN", "starting_structure": "a calculated one from the Alexandria database"}, "ground_state": {"method": "r²SCAN", "program": "dft", "energy_above_hull_meV_per_atom": 0, "magnetic_order": "ferromagnetic"}, "notes_on_the_results": {"notes": ["With 2% less and more volume (steps of 0.02 in ln V), and the shape and atoms relaxed, in the same magnetic order, the pressure changes by +3.92 and −3.41 GPa, which is a bulk modulus of 183 GPa. Each 1% of volume changes a by 0.36% and c by 0.27%.", "The integral of the spin density's size, which is 2.81 μB per atom, changes by −0.99% when squeezed and by +1.12% when stretched, so d ln m/d ln V is 0.53. The net moment changes by −0.092 and +0.119 μB per formula unit."]}, "run_times": {"this_property": ["r²SCAN relaxation in a fixed cell, 5 runs (5 atoms, 1,536 k-points, spin-polarised): from 12 s to 15 s (both of those: 3 steps) on 16 vCPUs (AMD EPYC), summing to 63 s."]}}